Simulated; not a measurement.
{"formula": "Pr2Co15Ga2", "space_group": "R-3m", "property": "plasma frequency and Fermi velocity", "method": {"name": "r²SCAN", "program": "Our DFT code and BoltzTraP2 26.3.1", "known_error": "In our tests on 28 metals, its plasma frequencies missed the measured ones by 13% in the median and were mostly too high, most of all in the magnets Fe and FeSn, at 1.7 and 2.6 times the measured."}, "notes": ["BoltzTraP2 interpolated the bands from 672 irreducible k-points. The sums over the Fermi surface are at 300 K, without spin–orbit coupling. The plasma frequency is Drude's, unscreened. All electrons are taken to have one mean free path λ, which isn't calculated. Correlations that make electrons heavier are left out.", "These are the figures of the magnetic order that is given, and can change much with that order.", "The remaining notes are on the crystal's structure and ground state.", "Pr is calculated as trivalent, with its 4f electrons held in the core, so their moment and levels are left out. Its PAW file is pslibrary's, regenerated with an added f projector that was set by agreement with VASP.", "r²SCAN puts the magnetic metals Cr, Fe and Co too low in energy beside many of their compounds, so one that has been made can seem unstable, most of all where that element is among its competing phases.", "r²SCAN can give a metal moments that are too large, or that the real one lacks, and can choose the wrong order."], "values": {"plasma_frequency_eV": 3.07, "rms_fermi_velocity_1e5_m_per_s": 2.69, "resistivity_times_mean_free_path_1e-16_ohm_m2": 18.7, "lowest_plasma_frequency_eV": 2.92, "highest_plasma_frequency_eV": 3.34, "resistivity_times_mean_free_path_along_best_axis_1e-16_ohm_m2": 17.9, "resistivity_times_mean_free_path_along_worst_axis_1e-16_ohm_m2": 19.1, "spin_polarisation_of_current_percent": 58}, "structure": {"cell": {"a": 8.429, "c": 12.337}, "sites": [["Pr", "6c", 0, 0, 0.3516], ["Co", "9d", 0.5, 0, 0.5], ["Co", "18f", 0.2824, 0, 0], ["Co", "18h", 0.1666, 0.8334, 0.1819], ["Ga", "6c", 0, 0, 0.1042]], "relaxed_in": "r²SCAN", "starting_structure": "a calculated one from the Materials Project"}, "ground_state": {"method": "r²SCAN", "program": "our DFT code", "energy_above_hull_meV_per_atom": 119, "magnetic_order_without_4f_moments": "ferromagnetic"}, "notes_on_the_results": {"notes": ["The plasma frequency is 2.92 eV in the ab plane and 3.34 along c, with a root mean square of 3.07.", "The resistivity times λ is 19.1 × 10⁻¹⁶ Ω m² in the ab plane and 17.9 along c, with a harmonic mean of 18.7.", "The mean plasma frequency is 2.73 eV for the majority spin and 1.41 eV for the minority spin, which add in squares. In these sums the two spins have 0.16 and 0.51 states per eV and atom, with root-mean-square velocities of 4.93 and 1.41 × 10⁵ m/s. With one relaxation time, the current's spin polarisation is 58%, in favour of the majority spin."]}, "run_times": {"this_property": ["Our DFT code, r²SCAN single point with band energies, 13 runs (19 atoms, 400 k-points, spin-polarised): from 30 s (bands at 50 k-points) to 1.9 min (bands at 160 k-points) on 16 vCPUs, summing to 13 min.", "BoltzTraP2, band interpolation and Boltzmann transport, 4 runs (19 atoms): from 6 s (21 bands, 50 irreducible k-points) to 14 s (22 bands, 672 irreducible k-points) on 4 vCPUs (AMD EPYC), summing to 40 s.", "Together these used 3.4 vCPU-hours."]}}